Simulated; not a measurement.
{"formula": "K6CdTe4", "space_group": "P6_3mc", "property": "band gap", "method": {"name": "HSE06, without phonons or spin–orbit coupling, but for the values that name the coupling", "program": "dft", "known_error": "In our tests on 150 semiconductors to which it gave 1 to 4 eV, HSE06 missed the measured gap by 0.3 eV on average, and was up to about 1 eV too narrow in ionic ones."}, "notes": ["The change that spin–orbit coupling makes to the gap is from HSE06 made self-consistent with it.", "HSE06's band edges weren't searched for again with the coupling, so its gap with that may really be narrower.", "In our tests on 16 gaps under 4 eV, HSE06 with the coupling was 0.2 eV narrower than measured on average, and it can be 1 eV narrower in an ionic crystal."], "caution": "The crystal's structure or ground state is in some doubt; see the notes after the results.", "structure": {"cell": {"a": 11.068, "c": 8.156}, "sites": [["K", "6c", 0.1499, 0.8501, 0], ["K", "6c", 0.4788, 0.5212, 0.3098], ["Cd", "2b", "1/3", "2/3", 0.6856], ["Te", "2b", "1/3", "2/3", 0.0381], ["Te", "6c", 0.1906, 0.8094, 0.5815]], "relaxed_in": "r²SCAN+rVV10", "starting_structure": "a calculated one from the Materials Project"}, "values": {"band_gap_eV": 2.38, "gap_type": "direct", "valence_top_at": "Γ", "conduction_bottom_at": "Γ", "least_direct_gap_eV": 2.38, "band_gap_with_spin_orbit_eV": 2.2, "least_direct_gap_with_spin_orbit_eV": 2.2}, "measured": ["Measured: band gap 2.51 eV (powder, optical)."], "ground_state": {"method": "r²SCAN+rVV10", "program": "dft", "energy_above_hull_meV_per_atom": 0, "band_gap_eV": 1.91, "band_gap_with_spin_orbit_eV": 1.76, "magnetic_order": "none"}, "notes_on_the_results": {"notes": ["The remaining notes are on the crystal's structure and ground state.", "The ground state's band edges weren't searched for again with spin–orbit coupling, so its gap with that may be too wide."]}, "run_times": {"this_property": ["HSE06 single point with band energies (22 atoms, 12 k-points, bands at 4 k-points): 37 s on 32 vCPUs (AMD EPYC).", "HSE06 single point (22 atoms, 2×2×2 k-mesh): 19 s on 32 vCPUs (AMD EPYC).", "HSE06+SOC single point (22 atoms, 2×2×2 k-mesh): 76 s on 32 vCPUs (AMD EPYC).", "Together these used 70 vCPU-minutes."]}}